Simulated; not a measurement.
{"formula": "LaNi12B6", "space_group": "Cmc2_1", "property": "relaxed structure and ground state", "method": {"name": "PBE+D3", "program": "dft", "in_general": "The crystal is relaxed with density functional theory in a plane-wave PAW code, using PBE+D3, with spin. That is PBE, a GGA functional, with the D3(BJ) correction for dispersion forces. DFT starts from a learned potential's guess (PET-MAD or PET-OMat) where that lies near the starting structure, and from the starting structure too where the guess goes far. A few collinear magnetic orders are tried wherever a moment survives, and the relaxation keeps the starting symmetry unless such an order lowers it. All this is at 0 K, for perfectly ordered crystals, without zero-point energy, spin–orbit coupling or a Hubbard U."}, "values": {"volume_Å3_per_atom": 10.09, "density_g_per_cm3": 7.87, "formation_energy_eV_per_atom": -0.415, "band_gap_eV": 0.0, "magnetic_order": "none"}, "structure": {"cell": {"a": 9.521, "b": 7.34, "c": 10.969}, "sites": [["La", "4a", 0, 0.1679, -0.0002], ["Ni", "4a", 0, 0.2208, 0.4001], ["Ni", "4a", 0, 0.4323, 0.583], ["Ni", "8b", 0.1329, 0.0122, 0.2449], ["Ni", "8b", 0.1322, 0.3277, 0.7647], ["Ni", "8b", 0.1321, 0.3415, 0.2242], ["Ni", "8b", 0.1821, 0.1877, 0.5626], ["Ni", "8b", 0.1914, 0.465, 0.4323], ["B", "4a", 0, 0.1646, 0.6656], ["B", "4a", 0, 0.4854, 0.3397], ["B", "8b", 0.2063, 0.1926, 0.3779], ["B", "8b", 0.2145, 0.4613, 0.6141]], "relaxed_in": "PBE+D3", "starting_structure": "a measured one from the Crystallography Open Database", "before_relaxation": {"space_group": "Cmc2_1", "cell": {"a": 9.598, "b": 7.414, "c": 11.075}, "sites": [["La", "4a", 0, 0.1672, 0], ["Ni", "4a", 0, 0.2219, 0.3993], ["Ni", "4a", 0, 0.4324, 0.5837], ["Ni", "8b", 0.1322, 0.0126, 0.2455], ["Ni", "8b", 0.1316, 0.3267, 0.7647], ["Ni", "8b", 0.133, 0.3425, 0.225], ["Ni", "8b", 0.182, 0.1872, 0.5621], ["Ni", "8b", 0.1919, 0.4661, 0.4317], ["B", "4a", 0, 0.167, 0.667], ["B", "4a", 0, 0.486, 0.34], ["B", "8b", 0.205, 0.197, 0.376], ["B", "8b", 0.216, 0.457, 0.614]]}}, "measured": ["Measured at an unlisted temperature: a = 9.598 Å, b = 7.414 Å and c = 11.075 Å (Izvestiya Akademii Nauk SSSR, Neorganicheskie Materialy 26, 2220, 1990; COD 1511616). The relaxed volume is 2.7% smaller. In the measured cell, the relaxed fractional coordinates put every atom within 0.04 Å of its measured place."], "notes_on_the_results": {"notes": ["Relaxed LaNi₁₂B₆: space group Cmc2_1, 38 atoms in the primitive cell, 10.09 Å³ per atom, 7.87 g/cm³", "Neighbours: La has 6 B at 3.04 to 3.26 Å and 18 Ni at 3.04 to 3.34 Å [4 more B at 3.56 to 3.63 Å]. Ni1 has 3 B (2 at 1.99 and 1 at 2.05 Å), 9 Ni at 2.47 to 2.62 Å and 1 La at 3.06 Å. Ni2 has 5 B (3 at 2.08 to 2.16 and 2 at 2.70 to 2.88 Å), 9 Ni at 2.47 to 2.60 Å and 1 La at 3.07 Å. Ni3 has 3 B (1 at 2.01, 1 at 2.05 and 1 at 2.09 Å), 8 Ni at 2.43 to 2.67 Å and 2 La at 3.18 and 3.34 Å. Ni4 has 4 B at 1.98 to 2.07 Å, 8 Ni at 2.45 to 2.60 Å and 1 La at 3.10 Å. Ni5 has 3 B (1 at 2.04, 1 at 2.07 and 1 at 2.13 Å), 9 Ni at 2.43 to 2.60 Å and 1 La at 3.04 Å. Ni6 and Ni7 have 4 B at 2.01 to 2.11 Å, 7 Ni at 2.45 to 2.67 Å and 2 La at 3.18 to 3.34 Å [more Ni from 3.29 Å]. B1, B3 and B4 have 7 Ni at 1.98 to 2.16 Å and 1 La at 3.04 to 3.26 Å. B2 has 9 Ni (7 at 2.04 to 2.09 and 2 at 2.70 to 2.88 Å) and 1 La at 3.09 Å.", "Formation energy: −0.415 eV per atom, from double hcp La (space group P6_3/mmc), ferromagnetic fcc Ni (space group Fm-3m) and α-rhombohedral B (space group R-3m).", "Magnetism: no moments. No lower state came from starting with parallel or opposed spins.", "Band gap (PBE+D3): none, so it is a metal. The density of states at the Fermi level, averaged over about 0.1 eV, is 0.46 per eV per atom."]}, "run_times": {"this_calculation": ["The learned potential PET-OMat, first guess at the structure, which DFT may not use (38 atoms): 15 s on 4 vCPUs (AMD EPYC).", "PBE+D3 single point, 2 runs (38 atoms): 35 s (96 k-points, light settings) and 59 s (32 k-points, spin-polarised) on 4 vCPUs (AMD EPYC).", "PBE+D3 single point, 14 runs: from 29 s to 3.1 min (both of those: 38 atoms, 96 k-points, spin-polarised, light settings) on 16 vCPUs, summing to 14 min.", "PBE+D3 relaxation (38 atoms, 108 k-points, 5 steps): 86 s on 16 vCPUs (Intel Xeon).", "PBE+D3 single point with band energies (38 atoms, 144 k-points, bands at 129 k-points): 59 s on 16 vCPUs (AMD EPYC).", "s-dftd3, D3 dispersion energies at several volumes (38 atoms): 2 s on 4 vCPUs (AMD EPYC).", "Together these used 4.5 vCPU-hours."]}}